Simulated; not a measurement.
{"material": "amorphous Ge₂₆Se₅₀Te₂₄", "nominal_atomic_percent": {"Ge": 26.0, "Se": 50.0, "Te": 24.0}, "how_its_cells_were_made": "A learned potential (a NEP) cooled 6 melts of about 100 atoms (starting temperature 1200 K) at 0.7 K/ps, under 0.3 GPa, and another, PET-MAD, annealed them. VASP, in r²SCAN+rVV10 without spin, then relaxed each glass's atoms and volume at 0 K. The melts were cooled under a load, which was chosen to bring six trial glasses near their measured densities. So fast a quench leaves more disorder than a real glass has, and the composition may really crystallise or unmix.", "cell": "Number 1 of 6. One cell's values scatter about the glass's.", "atoms_in_the_cell": {"Ge": 26, "Se": 50, "Te": 24}, "structure": {"method": "A learned potential's quench, last relaxed in r²SCAN+rVV10 by our DFT code.", "cubic_cell_side_angstrom": 14.699, "positions_angstrom": {"Ge": [[3.36, 9.69, 1.8], [11.48, 10.28, 0.92], [5.18, 2.09, 4.47], [13.69, 4.4, 5.48], [3.29, 9.18, 5.41], [4.75, 5.64, 10.71], [11.1, 12.6, 11.57], [7.99, 13.28, 4.58], [10.34, 14.51, 2.29], [10.83, 5.93, 4.15], [5.62, 7.27, 7.65], [2.02, 2.44, 6.29], [13.93, 5.09, 1.78], [9.03, 0.11, 8.61], [13.43, 13.38, 14.58], [6.13, 8.75, 0.85], [7.87, 6.23, 5.05], [14.68, 6.09, 13.26], [12.68, 14.3, 9.44], [10.89, 9.51, 9.71], [12.19, 6.88, 10.69], [13.62, 1.03, 6.77], [5.06, 3.77, 7.65], [2.03, 13.8, 13.31], [1.1, 10.99, 6.61], [0.09, 11.3, 14.36]], "Se": [[13.35, 9.56, 13.96], [6.2, 4.04, 9.71], [5.78, 6.31, 3.94], [3.4, 2.16, 8.21], [6.98, 13.72, 2.48], [3.93, 8.65, 14.47], [0.95, 0.41, 5.7], [1.6, 11.58, 12.55], [6.4, 13.74, 6.3], [2.78, 8.0, 3.38], [9.89, 0.03, 4.64], [3.37, 0.57, 12.0], [13.24, 12.33, 10.63], [8.63, 11.0, 4.73], [8.89, 12.76, 1.46], [12.22, 13.85, 7.16], [1.65, 11.51, 1.68], [6.67, 2.85, 6.17], [12.38, 2.43, 5.29], [12.93, 4.93, 9.61], [12.33, 6.26, 5.95], [2.94, 11.51, 5.18], [9.18, 4.28, 4.63], [3.98, 5.74, 6.86], [5.22, 7.83, 9.92], [10.58, 0.08, 10.62], [12.02, 8.74, 2.79], [11.16, 13.19, 13.85], [12.32, 6.36, 13.04], [11.59, 5.11, 2.05], [14.0, 3.09, 0.49], [5.22, 5.59, 13.04], [4.71, 14.46, 4.81], [9.69, 2.03, 1.74], [1.16, 12.17, 8.69], [0.48, 5.02, 3.77], [10.93, 10.5, 7.57], [9.94, 7.37, 10.11], [9.58, 10.87, 11.21], [0.47, 6.82, 0.77], [9.43, 7.83, 4.22], [14.63, 0.26, 13.3], [5.49, 10.44, 2.47], [5.49, 9.21, 6.31], [13.17, 8.98, 10.13], [3.12, 3.22, 4.36], [7.74, 9.54, 13.95], [1.6, 8.66, 6.99], [7.79, 6.43, 7.43], [0.61, 4.15, 7.2]], "Te": [[2.21, 5.04, 10.39], [8.19, 2.99, 12.64], [6.81, 6.31, 1.6], [3.32, 13.61, 0.86], [7.74, 5.79, 12.89], [10.49, 2.59, 14.09], [13.68, 11.49, 5.24], [14.19, 1.66, 9.24], [3.41, 13.32, 8.75], [12.92, 14.11, 2.32], [0.89, 3.65, 13.2], [6.82, 0.43, 10.26], [3.6, 3.38, 0.83], [5.12, 11.37, 9.64], [10.76, 3.81, 10.66], [8.43, 11.02, 7.27], [5.31, 11.69, 12.31], [1.35, 7.41, 11.48], [7.28, 13.72, 12.53], [14.32, 9.44, 3.47], [9.62, 2.77, 8.36], [4.78, 1.24, 14.06], [6.03, 2.77, 2.05], [9.86, 8.3, 14.67]]}}, "density": {"method": "The volume that VASP's r²SCAN+rVV10 gave after the learned potential's quench.", "known_error": "It was about 4% under the measured density in 32 chalcogenide glasses and films.", "g_per_cm3": 4.65}, "thermal_conductivity": {"method": "Calculated by the harmonic theory of Allen and Feldman, in r²SCAN+rVV10 without spin, by our plane-wave PAW DFT code. That relaxed the cell's atoms again at its volume, to 0.003 eV/Å, and found its force constants by perturbation theory, at 300 eV and Γ. They were interpolated to 4×4×4 wavevectors, with the long-ranged forces of the Born charges. A mode's diffusivity sums its couplings to the others by the heat flux, and we gave that sum's delta function a Gaussian's standard deviation of 0.35 meV, which is four spacings of the lower half of the modes. The modes have Bose–Einstein statistics, and the structure is frozen at every temperature. Anharmonicity, the long free paths of sound waves, any electrons' heat and a film's interfaces are left out.", "known_error": "It usually reads low, and it failed its check on changes. For about 35 chalcogenide glasses and films at room temperature, it gave a median of about 0.75 of the measured value, and 0.6 to 1.15 for eight in ten. Most bulk selenides read about 0.7, as did Ge₂Sb₂Te₅, the best-measured film, while one laboratory's films and two Te-rich glasses mostly read high. It followed the changes among bulk Ge–Ga–Se glasses, but among like tellurides it did worse than assuming none. Other temperatures are unchecked, and many such glasses soften or crystallise below 600 K.", "at_300_k_w_per_m_k": 0.141, "along_x_y_and_z_at_300_k_w_per_m_k": [0.148, 0.136, 0.138], "by_temperature_w_per_m_k": {"100 K": 0.129, "150 K": 0.136, "200 K": 0.138, "250 K": 0.14, "300 K": 0.141, "400 K": 0.141, "500 K": 0.142, "600 K": 0.142}}, "dielectric_response": {"method": "Perturbation theory in r²SCAN+rVV10 by our DFT code, on one shifted k-point, with the ions' part from the harmonic modes at Γ. One soft mode can dominate that part in a cell.", "known_error": "These weren't checked against measurements, and defect levels in a quenched cell's gap can inflate them. In 99 chalcogenide cells the electronic constant was a median 6% above that of a method in VASP, and the static one 9%.", "electronic_dielectric_constant": 8.46, "static_dielectric_constant": 12.0, "mean_born_charges_e": {"Ge": 2.37, "Se": -1.22, "Te": -0.02}}, "run_times": ["r²SCAN+rVV10 relaxation, perturbation theory with a field and Allen–Feldman sums in our DFT code (100 atoms): 1,406 s on 16 vCPUs (AMD EPYC)."]}